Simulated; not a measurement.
{"formula": "Cs3PaNp2Se6", "space_group": "C2/m", "property": "relaxed structure and formation energy", "method": {"name": "r²SCAN+rVV10", "program": "dft", "known_error": "On compounds of Pa to Cm in our tests, with or without rVV10, it missed over 50 measured formation enthalpies by 0.07 to 0.08 eV per atom and 147 volumes by 2.2% on average."}, "notes": ["A learned potential took the relaxation's first steps, and DFT finished it. No distortion of lower symmetry was looked for, except any that an order of spins or orbitals brings, so the crystal may be unstable against one.", "The values with spin–orbit coupling rest on a further run, with no atom moved and the spins started along c. All the others leave it out. With Pa to Cm we haven't tested the coupling's effect on the formation energy against measurement, and it can differ much between functionals and between programs.", "The hull is built from a list of measured and predicted phases of these elements, in the same method. Most of those were relaxed by a learned potential and then loosely by DFT, which in a few left the potential's cell as it was.", "In our tests the cohesive energies of Th to Cm missed by up to 1 eV per atom.", "The states at the Fermi level are averaged over about 0.1 eV.", "A label such as Cs1 counts that element's sites, in the structure's order.", "The formation energy is relative to bcc Cs, tetragonal Pa, α-Np and trigonal Se.", "Our list of phases has no other structure of this formula, so none was compared.", "Few compounds of Pa have been made, so a missing competing phase is likelier than usual.", "A partly filled 5f shell has several states in r²SCAN, and a calculation can end in one that is up to 0.1 eV per atom above the lowest, with another gap and another ranking of the magnetic orders.", "The moments on protactinium and neptunium are the spins alone, without the orbital moment, which opposes the spin and is usually as large or larger. The real moments on protactinium and neptunium, and their order, may be quite different, or they may vanish.", "Protactinium and neptunium have no stable isotopes, so this crystal is radioactive.", "r²SCAN puts the filled 5f levels of protactinium and neptunium too high and the empty ones too low, which can close a gap.", "r²SCAN+rVV10 can give a metal moments that are too large, or that the real one lacks, and can choose the wrong order."], "values": {"formation_energy_eV_per_atom": -1.716, "energy_above_hull_meV_per_atom": 5, "cohesive_energy_eV_per_atom": 4.65, "band_gap_eV": 0.0, "states_at_fermi_level_per_eV_per_atom": 0.46, "unenhanced_sommerfeld_coefficient_mJ_per_K2_per_mol_of_atoms": 1.08, "density_g_per_cm3": 6.53, "volume_Å3_per_atom": 33.41, "magnetic_order": "antiferromagnetic", "kind_of_order_is_decided_in_this_method": true, "net_moment_μB_per_formula_unit": 0.0, "formation_energy_with_spin_orbit_eV_per_atom": -1.682, "band_gap_with_spin_orbit_eV": 0.0, "states_at_fermi_level_with_spin_orbit_per_eV_per_atom": 0.4, "dimensions_of_bonding": 3, "is_polar": false, "nearest_neighbours_Å": {"Pa–Se": 2.91, "Np–Se": 2.96, "Cs–Se": 3.56}, "neighbours": {"Cs1": "6 Se (4 at 3.56 and 2 at 3.61 Å)", "Cs2": "6 Se (2 at 3.57, 2 at 3.58 and 2 at 3.59 Å)", "Pa": "6 Se (2 at 2.91 and 4 at 2.92 Å) [PaSe₆ octahedron]", "Np": "6 Se (2 at 2.96, 2 at 2.97 and 2 at 2.98 Å) [NpSe₆ octahedron, angles 85 to 94°]", "Se1": "1 Pa at 2.91 Å, 2 Np at 2.98 Å and 3 Cs (2 at 3.58 and 1 at 3.61 Å)", "Se2": "1 Pa at 2.92 Å, 2 Np at 2.96 and 2.97 Å and 3 Cs (1 at 3.56, 1 at 3.57 and 1 at 3.59 Å)"}, "lowest_mixture_of_other_formulas": [{"formula": "CsNpSe2", "space_group": "P6_3/mmc", "share_of_atoms": 0.667, "formation_energy_eV_per_atom": -1.803, "structure_is_from": "Alexandria"}, {"formula": "Cs2PaSe3", "space_group": "C2/m", "share_of_atoms": 0.2, "formation_energy_eV_per_atom": -1.623, "structure_is_by_analogy": true}, {"formula": "CsPa3Se4", "space_group": "P6_3/mmc", "share_of_atoms": 0.133, "formation_energy_eV_per_atom": -1.463, "structure_is_by_analogy": true}], "energy_above_that_mixture_meV_per_atom": 5}, "structure": {"cell": {"a": 7.444, "b": 12.879, "c": 8.719, "beta": 106.41}, "sites": [["Cs", "2a", 0, 0, 0], ["Cs", "4g", 0, 0.3317, 0], ["Pa", "2d", 0, 0.5, 0.5], ["Np", "4h", 0, 0.1678, 0.5], ["Se", "4i", 0.2368, 0, 0.6917], ["Se", "8j", 0.2288, 0.3364, 0.6916]], "relaxed_in": "r²SCAN+rVV10", "before_relaxation": {"source": "a calculated one from the Alexandria database", "space_group": "C2/m", "cell": {"a": 7.419, "b": 12.849, "c": 8.798, "beta": 106.32}, "sites": [["Cs", "2a", 0, 0, 0], ["Cs", "4g", 0, 0.3323, 0], ["Pa", "2d", 0, 0.5, 0.5], ["Np", "4h", 0, 0.1666, 0.5], ["Se", "4i", 0.2352, 0, 0.688], ["Se", "8j", 0.2262, 0.3362, 0.6876]]}}, "notes_on_the_results": {"notes": ["Through its 6 Se, Pa shares edges with 6 Np. Through its 6 Se, Np shares edges with 3 Pa and 3 Np. That count leaves out Cs."]}, "run_times": {"relaxation_and_ground_state": ["The learned potential PET-OMat, first guess at the structure, which DFT may not use (12 atoms): 12 s on 4 vCPUs (Intel Xeon).", "r²SCAN+rVV10 single point (12 atoms, 3×3×3 k-mesh, spin-polarised): 5.2 min on 4 vCPUs (Intel Xeon).", "r²SCAN+rVV10 single point, 22 runs (spin-polarised): from 52 s (12 atoms, 108 k-points, light settings) to 19 min (24 atoms, 54 k-points, light settings) on 16 vCPUs, summing to 1.8 h.", "r²SCAN+rVV10 single point (24 atoms, 147 k-points, spin-polarised): 28 min on 32 vCPUs (Intel Xeon).", "r²SCAN+rVV10 relaxation, 3 runs (spin-polarised): from 2.5 min (24 atoms, 50 k-points, 3 steps) to 17 min (12 atoms, 245 k-points, 6 steps) on 16 vCPUs, summing to 22 min.", "r²SCAN+rVV10 single point, with its SCF unconverged (24 atoms, 147 k-points, spin-polarised): 16 min on 16 vCPUs (Intel Xeon).", "r²SCAN+rVV10 single point with band energies, with its SCF unconverged (24 atoms, 147 k-points, bands at 100 k-points, spin-polarised): 14 min on 16 vCPUs (Intel Xeon).", "r²SCAN+rVV10 single point with band energies (24 atoms, 147 k-points, bands at 100 k-points, spin-polarised): 41 min on 32 vCPUs (Intel Xeon).", "r²SCAN+rVV10 single point with density of states (24 atoms, 30 k-points, 240-point k-mesh for the density of states, spin-polarised): 10 min on 16 vCPUs (Intel Xeon).", "r²SCAN+rVV10+SOC single point with density of states, with its SCF unconverged (24 atoms, 30 k-points, 240-point k-mesh for the density of states): 60 min on 16 vCPUs (Intel Xeon).", "r²SCAN+rVV10+SOC single point with density of states (24 atoms, 30 k-points, 240-point k-mesh for the density of states): 61 min on 32 vCPUs (Intel Xeon).", "Together these used 131 vCPU-hours."]}}